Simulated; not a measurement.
{"title": "Selective deposition: a molecule's loss from a full layer of Et₂S [diethyl sulfide] on bare W(110), by heat", "notation": "A star marks what is bound to the surface. Where an atom or a bond is called the face's, it may be the layer's.", "scope": "Only a few sorts of loss were searched, and “the by-product” is whatever leaves the layer. The molecule's going back as it came isn't among them. What a scission leaves on the metal wasn't followed further. No other isomer of what leaves was searched.", "series": [{"series": "Selective deposition: a molecule's loss from a layer of Et₂S [diethyl sulfide] on each surface, by heat", "what_changes": "the surface"}, {"series": "Selective deposition: a molecule's loss from a layer of each inhibitor on bare W(110), by heat", "what_changes": "the inhibitor"}], "method": {"slab": "The slab was cut from the bulk crystal, with 4 atomic layers. The lowest 2 are held at the bulk's places. Its pattern was then repeated in a wider cell. It carries a layer of C₂H₅S and C₂H₅ from Et₂S, held by S–W bonds (Et₂S → C₂H₅S* + C₂H₅*), with 4 in the cell, or 2.7 per nm². Learned potentials proposed that packing, and it's full by our own criterion. For each sort of loss up to three molecules were tried, from the half that the potential finds better held (or the nearest pairs, for a disulfide), and the easiest is given. A weaker one may go sooner, and the last ones later. For this record DFT relaxed all but the 42 held atoms of the slab's 144 (W₈₄C₁₆H₄₀S₄), in a periodic cell of 12.94 by 12.94 Å at 118° (1.48 nm²) that is 27.5 Å high.", "dft": "Plane-wave PAW DFT, with a cutoff of 510 eV (around which the plane waves fade out), a 2×2 mesh of k-points shifted from Γ by 0.5 and 0.5 of a step, Gaussian smearing of 0.2 eV and a dipole correction. Each gas is one molecule in a box, at the same cutoff. Structures were converged on r²SCAN+rVV10's own forces, to 0.03 eV/Å unless a doubt says otherwise, by our optimiser, in which a learned potential only chooses the next point. Each energy is then a single point with a search for lower electronic states, magnetic ones included. The values in optB88-vdW, rev-vdW-DF2 and RPBE are such single points on r²SCAN+rVV10's structures, and not those methods' own minima or saddles. RPBE has no dispersion term, so can put a state that dispersion binds, as it does a large adsorbed molecule, far too high.", "search_for_reactions": "The sorts of reaction were chosen by rule, from the molecule's groups and the face's sites. Each was searched with the potential PET-MAD (PET-MAD-S 1.6, learned from r²SCAN without spin), with D3(BJ) added, from many conformers at a few sites of each kind, by climbing from half-made bonds and by driving them. DFT followed the likeliest paths of the likeliest sorts, going by their tops and by how firmly their products are held. A product is its own path's, and a lower one may lie at another site. A saddle has a negative curvature in DFT, and was followed down on both sides. No barrier was searched for between the layer and a path's own start. A lower path, or another reaction altogether, may exist.", "warnings": "The optimiser's points go through the program's interface for dynamics, which can warn of a trajectory's energy whenever the search jumps to an unrelated structure. A real change of electronic state at a given structure shows against its single point, and is then listed as a doubt.", "states": "All of these are r²SCAN+rVV10's, unless a key names another method. An atom's number is its place in the cell, and a bonded neighbour is any atom within about 1.3 times the sum of the covalent radii, which at a saddle can be a mere contact. Energies count from the surface before the step, with any arriving gas far away. An imaginary wavenumber is from DFT's curvature along a direction that the optimiser's model gave, so its size is a lower limit. The dipole is the whole cell's, and is positive where its positive end is on top. Lists of vibrations hold the other atoms still, and so can give a smaller imaginary one. Positions are those of the molecule and the atoms that hold it, with the vacuum along +z."}, "known_errors": ["This method's transition states missed our check against measurements: r²SCAN+rVV10 put 18 of 19, mostly of small molecules on silicon and metals, lower against the gas than experiments do, and was off by 0.38 eV on average (76% of their mean size, or 3.7 decades in a rate at 250 °C), and rev-vdW-DF2 by 0.30 eV (59%). A second check judged r²SCAN+rVV10's mean errors by pass marks that we fixed beforehand. Its measurements are mostly of small molecules, and its desorptions mostly of weakly bound ones, near 200 K. The 55 free-energy barriers to desorption from metals were 22% off, mostly too high, which passes, but is no better than guessing one value for all (rev-vdW-DF2 was 30% off, mostly too low, and misses). Without Au and Ag r²SCAN+rVV10's error is 32%, which would miss. The 31 on bare oxides and graphite were 18% off, which passes (rev-vdW-DF2 was 29% off, and misses). The 20 prefactors of desorption were 1.5 decades off, mostly too high, which only just passes, but is no better than guessing one value for all. The 16 free-energy barriers to a first reaction on metals were 26% off, mostly too low, which misses (rev-vdW-DF2 was 26% off, mostly too low, and misses). The 14 free-energy barriers to a layer's decomposition on metals were 51% off, mostly too high, which misses, and is no better than guessing one value for all (rev-vdW-DF2 was 50% off, and misses). The worst was four times too high, in a perfect layer that left its fragments no free site, and 3 more layers gave no value. The 10 chances that a precursor reacts at a collision were 4.2 decades off, too high in 8, which misses, and is no better than guessing one value for all (rev-vdW-DF2 was 4.0 decades off, too high in 8, and misses). About half of those references are our estimates from the dose that saturates a face, whereas the calculation is for its best site. The 12 chances that H₂ or CH₄ reacts at a collision with a metal were 1.6 decades off, too high in 12, which passes (rev-vdW-DF2 was 1.0 decades off, too high in 10, and passes). The 43 full layers' densities were 27% off, which misses. On metals the outcome was right for 42 of 43 molecules that react on heating, and 18 of 27 that leave whole, which misses. Another 5 of its slowest cases hadn't ended. No rate was checked for a precursor of Mo, Ru or Hf, on a native oxide, or for any precursor on a layer.", "Outside the rates, energies are electronic ones, extrapolated to no smearing, with no zero-point, thermal or entropy terms and no spin–orbit coupling. They hold for this slab and coverage, and the slab's size wasn't varied for this case.", "The layer is one small, perfect patch, and its neighbours' rearranging adds noise to every energy. A molecule beside a gap, a step or an earlier loss may go much sooner. One that has made further bonds to the face or to its neighbours, which this layer leaves out, may go much later.", "These are calculated steps on ideal slabs, and no forecast of whether or where a film grows, even where the methods agree. A rule that we built on such steps called 22 of 50 published cases of selective deposition rightly (44%), where always saying “no selectivity” gets 25."], "doubts": ["Some of these results are doubtful; see the notes after them."], "reactions": [{"sort": "S–C scission", "equation": "C₂H₅S* → C₂H₅* + S*", "reacting_bonds": {"where_the_path's_search_began": "with the C brought to a W atom bonded to one S and ten W, for the first molecule that was tried", "bonds_to_break": ["S115–C116"], "pairs_that_the_search_drew_together": ["C116–W77"]}, "outcome": "One saddle was found on the path.", "values": [{"quantity": "energy of the highest saddle, from the surface before it", "eV": {"r²SCAN+rVV10": 0.3, "optB88-vdW": 0.33, "rev-vdW-DF2": 0.29, "RPBE": 0.5}, "agreement": "The slab's 3 methods with dispersion agree on the sign, and span 0.04 eV, or 13% of r²SCAN+rVV10's value. RPBE, without dispersion, has the same sign as r²SCAN+rVV10."}, {"quantity": "reaction energy with all the products on the surface, from the surface before it", "eV": {"r²SCAN+rVV10": -0.85, "optB88-vdW": -0.67, "rev-vdW-DF2": -0.72, "RPBE": -0.36}, "agreement": "The slab's 3 methods with dispersion agree on the sign, and span 0.18 eV, or 21% of r²SCAN+rVV10's value. RPBE, without dispersion, has the same sign as r²SCAN+rVV10."}], "states": [{"state": "the path's start", "is": "a minimum", "energy_eV": 0.04, "lengths_Å": {"S115–C116": 1.89, "C116–W77": 2.95}}, {"state": "the saddle", "is": "a saddle", "energy_eV": 0.3, "lengths_Å": {"S115–C116": 2.26, "C116–W77": 2.55}, "imaginary_wavenumber_per_cm": 348, "bonded_neighbours_Å": {"W77": "C116 2.55, S115 2.55, 10 W at 2.68 to 3.26", "S115": "C116 2.26, W78 2.39, W82 2.40, W77 2.55", "C116": "H119 1.09, H118 1.11, C117 1.50, S115 2.26, W77 2.55"}, "bader_charges_e": {"W77": 0.3, "S115": -0.78, "C116": -0.21}, "work_function_eV": 2.9, "dipole_e_Å": 1.76}, {"state": "the path's end", "is": "a minimum", "energy_eV": -0.85, "lengths_Å": {"S115–C116": 3.15, "C116–W77": 2.31}, "bonded_neighbours_Å": {"W77": "C116 2.31, S115 2.60, 10 W at 2.63 to 3.27", "S115": "W82 2.39, W78 2.41, W77 2.60", "C116": "H119 1.09, H118 1.14, C117 1.53, W77 2.31, W73 2.45"}, "bader_charges_e": {"W77": 0.45, "S115": -0.95, "C116": -0.37}, "work_function_eV": 2.92, "dipole_e_Å": 1.75, "other_bonds_since_the_reactants": "W67–S100, W73–C116 and W73–H118 formed"}], "vibrations_at_its_top": {"method": "r²SCAN+rVV10, harmonic, with imaginary wavenumbers written as negative", "moving_atoms": "CH2SW", "zero_point_energy_less_the_reactants_eV": -0.09, "wavenumbers_per_cm": [3094, 2759, 1359, 1048, 995, 764, 609, 362, 296, 275, 225, 142, 134, 127, -307]}, "positions_Å": {"the saddle": "W77 10.01 4.31 12.78; W78 9.88 7.12 12.61; W82 12.58 5.40 12.64; S115 11.05 6.00 14.38; C116 9.93 4.29 15.33; C117 10.98 3.79 16.28; H118 9.42 3.44 14.81; H119 9.17 4.93 15.76", "the path's end": "W73 7.55 3.30 12.75; W77 9.97 4.34 12.81; W78 9.86 7.12 12.61; W82 12.57 5.38 12.64; S115 11.10 6.06 14.39; C116 8.79 3.95 14.76; C117 9.47 3.06 15.80; H118 7.68 3.68 14.77; H119 8.73 4.97 15.16"}}, {"sort": "loss of an alkene", "equation": "C₂H₅S* → C₂H₄ + SH*", "reacting_bonds": {"where_the_path's_search_began": "with a hydrogen going to an S atom bonded to one C and three W, for the first molecule that was tried", "bonds_to_form": ["H121–S115"], "bonds_to_break": ["S115–C116", "C117–H121"]}, "outcome": "Three saddles were found on the path.", "doubts": ["Some of these results are doubtful; see the notes after them."], "values": [{"quantity": "energy of the highest saddle, from the surface before it", "eV": {"r²SCAN+rVV10": 0.76, "optB88-vdW": 0.97, "rev-vdW-DF2": 0.8, "RPBE": 1.43}, "agreement": "The slab's 3 methods with dispersion agree on the sign, and span 0.21 eV, or 28% of r²SCAN+rVV10's value. RPBE, without dispersion, has the same sign as r²SCAN+rVV10."}, {"quantity": "largest rise to a saddle on the path itself, between the two states that give it in r²SCAN+rVV10", "definition": "The energy of saddle 3 less that of intermediate 4. It's the path's largest rise from a minimum to a later saddle.", "eV": {"r²SCAN+rVV10": 1.79, "optB88-vdW": 1.66, "rev-vdW-DF2": 1.64, "RPBE": 1.59}, "agreement": "The slab's 3 methods with dispersion span 0.15 eV, or 8% of r²SCAN+rVV10's value."}, {"quantity": "reaction energy with all the products on the surface, from the surface before it", "eV": {"r²SCAN+rVV10": 0.5, "optB88-vdW": 0.69, "rev-vdW-DF2": 0.56, "RPBE": 1.18}, "agreement": "The slab's 3 methods with dispersion agree on the sign, and span 0.19 eV, or 38% of r²SCAN+rVV10's value. RPBE, without dispersion, has the same sign as r²SCAN+rVV10."}], "notes": ["Where two minima follow each other on the path, the saddle between them wasn't located. They can differ in conformation or in bonding."], "states": [{"state": "saddle 3", "is": "a saddle", "energy_eV": 0.76, "lengths_Å": {"H121–S115": 1.54, "S115–C116": 3.41, "C117–H121": 2.05}, "angles_deg": {"C116–S115–H121": 39, "C117–H121–S115": 155}, "imaginary_wavenumber_per_cm": 471, "bonded_neighbours_Å": {"S115": "H121 1.54, W78 2.41, W82 2.46, W77 2.67", "C116": "H119 1.09, H118 1.12, C117 1.48, W77 2.26, W73 2.40", "C117": "H122 1.09, H120 1.12, C116 1.48, W77 2.28, W76 2.45", "H121": "S115 1.54, W77 1.86"}, "bader_charges_e": {"S115": -0.71, "C116": -0.38, "C117": -0.35, "H121": -0.08}, "work_function_eV": 2.91, "dipole_e_Å": 1.75, "other_bonds_since_the_reactants": "W67–S100, W73–C116, W73–H118, W76–C117, W76–H120, W77–C116, W77–C117 and W77–H121 formed, and W73–S100 parted"}, {"state": "the path's end", "is": "a minimum", "energy_eV": 0.5, "lengths_Å": {"H121–S115": 1.39, "S115–C116": 3.15, "C117–H121": 2.73}, "bonded_neighbours_Å": {"S115": "H121 1.39, W82 2.46, W78 2.48, W77 2.53", "C116": "H119 1.09, H118 1.12, C117 1.48, W77 2.28, W73 2.39", "C117": "H122 1.09, H120 1.11, C116 1.48, W77 2.27, W76 2.43", "H121": "S115 1.39"}, "bader_charges_e": {"S115": -0.68, "C116": -0.38, "C117": -0.37, "H121": -0.04}, "work_function_eV": 2.87, "dipole_e_Å": 1.78, "other_bonds_since_the_reactants": "W67–S100, W73–C116, W73–H118, W76–C117, W77–C116 and W77–C117 formed, and W73–S100 parted"}], "notes_on_the_results": {"doubts": ["The surface after the step isn't the equation's product, since H121–S115 parted again as it relaxed."]}}], "rates": {"about": "Rates are by transition-state theory, from each named method's energies on r²SCAN+rVV10's structures, with a value for each temperature. The spread is the range of the methods' logarithms. rev-vdW-DF2 and optB88-vdW are close kin, so their agreement shows little. Gases are ideal, with their translation, rigid rotation, symmetry number and spin. Calculated vibrations are r²SCAN+rVV10's harmonic ones, of the whole molecule and of the surface's light atoms that it engages. A small imaginary one counts as real, and any under 50 cm⁻¹ is raised to that. Estimated vibrations come from a rule of ours, which turns a gas's rigid motions into soft vibrations and is fitted to calculated ones, so their prefactors are only typical ones. On 919 calculated states, most of them outside that fit, it misses the free energy's thermal part by 12% on average (about 13-fold in a rate at 280 °C), and by far more with bulky ligands, so it's shifted to match a like calculated state where there is one. Every site is taken to cover 0.2 nm², to match the calculated one, to ignore its neighbours and to trap each molecule that strikes it while it's empty. Desorption follows from that by detailed balance. “At once” marks a constant over kT/h, about 10¹³ s⁻¹, where this theory fails and no spread is given. A reaction's rate is how fast an unreacted site is converted for good, if that were its only reaction. A product can fall back until its by-product leaves, or until a further step uses it up, which is assumed to take a second. Only the time that a site spends unreacted is counted, so a rate can exceed that step's. A layer's group that leaves as a molecule counts as lost only once it's in the gas. Tunnelling, other conformers and a weakly bound molecule's free gliding are left out, so the spread isn't the whole error. These are single steps on an ideal face, and not rates of growth.", "celsius": [150, 250, 350, 450], "reactions": [{"equation": "C₂H₅S* → C₂H₅* + S*", "note": "By r²SCAN+rVV10 at 250 °C its product mostly falls back, so its rate rests on the assumed further step, and would be higher if that is quicker, as when its parts move apart on the metal or one of them desorbs.", "vibrations": "calculated and estimated", "over_its_transition_state": {"log10_prefactor_per_second_at_250_C": 13.3, "arrhenius_activation_energy_eV_at_250_C": {"r²SCAN+rVV10": 0.25, "rev-vdW-DF2": 0.24, "optB88-vdW": 0.28}, "log10_rate_constant_per_second": {"r²SCAN+rVV10": [10.4, 10.9, 11.3, 11.6], "rev-vdW-DF2": [10.4, 11.0, 11.3, 11.6], "optB88-vdW": [9.9, 10.6, 11.0, 11.3], "spread": [0.5, 0.4, 0.3, 0.3]}}, "log10_reverse_rate_constant_per_second": {"r²SCAN+rVV10": [-0.7, 2.0, 3.8, 5.2], "rev-vdW-DF2": [0.9, 3.3, 4.9, 6.1], "optB88-vdW": [1.0, 3.4, 5.0, 6.2], "spread": [1.7, 1.4, 1.2, 1.0]}, "log10_rate_of_first_reaching_its_product_per_site_per_second": {"r²SCAN+rVV10": [10.4, 10.9, 11.3, 11.6], "rev-vdW-DF2": [10.4, 11.0, 11.3, 11.6], "optB88-vdW": [9.9, 10.6, 11.0, 11.3], "spread": [0.5, 0.4, 0.3, 0.3]}, "log10_rate_per_site_per_second_if_it_were_the_only_reaction": {"r²SCAN+rVV10": [10.3, 8.9, 7.5, 6.4], "rev-vdW-DF2": [9.5, 7.7, 6.4, 5.5], "optB88-vdW": [8.9, 7.2, 6.0, 5.2], "spread": [1.4, 1.7, 1.5, 1.2]}}, {"equation": "C₂H₅S* → C₂H₄ + SH*", "note": "Its final products' energy isn't known, so it has no rate."}]}, "notes_on_the_results": {"doubts": ["The layer is crowded, in that its weakest molecule gains 1.0 eV less than a lone one in r²SCAN+rVV10. Any one molecule's loss can relieve that, so a fast loss may only thin the layer.", "In C₂H₅S* → C₂H₅* + S* nothing was followed to the gas. Its products lie where the path ended, which may be far above their lowest places. So the molecule may decompose nearly as fast as it crosses that top."]}, "run_times": ["r²SCAN+rVV10 relaxation, with the learned potential PET-MAD choosing the steps, 5 runs (138 to 144 atoms): 134 to 2,071 s each on 16 vCPUs (AMD EPYC, Intel Xeon).", "r²SCAN+rVV10 single point, with a search for lower electronic states, 17 runs (138 to 144 atoms): 656 to 1,213 s each on 16 vCPUs (AMD EPYC, Intel Xeon).", "search for the step's paths with the learned potential PET-MAD and D3(BJ), 2 runs (144 atoms): 2,983 to 5,857 s each on 32 vCPUs (AMD EPYC, Intel Xeon).", "r²SCAN+rVV10 search for saddles and their ends in the DFT code, with the learned potential PET-MAD choosing the steps, 2 runs (144 atoms): 4,453 to 5,636 s each on 16 vCPUs (AMD EPYC).", "rev-vdW-DF2 single point, with a search for lower electronic states (144 atoms): 486 s on 16 vCPUs (AMD EPYC).", "optB88-vdW single point, with a search for lower electronic states (144 atoms): 490 s on 16 vCPUs (AMD EPYC).", "RPBE single point, with a search for lower electronic states (144 atoms): 509 s on 16 vCPUs (AMD EPYC).", "rev-vdW-DF2 single points on 2 structures in the DFT code, with a search for lower electronic states (144 atoms): 919 s on 16 vCPUs (AMD EPYC).", "optB88-vdW single points on 2 structures in the DFT code, with a search for lower electronic states (144 atoms): 866 s on 16 vCPUs (AMD EPYC).", "RPBE single points on 2 structures in the DFT code, with a search for lower electronic states (144 atoms): 780 s on 16 vCPUs (AMD EPYC).", "r²SCAN+rVV10 relaxation of a molecule in the DFT code, with the learned potential PET-MAD choosing the steps (6 atoms): 24 s on 8 vCPUs (Intel Xeon).", "r²SCAN+rVV10 single point of a molecule in the DFT code, with a search for lower electronic states (6 atoms): 41 s on 8 vCPUs (Intel Xeon).", "search for the lowest product with the learned potential PET-MAD and D3(BJ) (144 atoms): 286 s on 32 vCPUs (AMD EPYC).", "rev-vdW-DF2 single point of a molecule in the DFT code, with a search for lower electronic states (6 atoms): 13 s on 8 vCPUs (AMD EPYC).", "optB88-vdW single point of a molecule in the DFT code, with a search for lower electronic states (6 atoms): 13 s on 8 vCPUs (AMD EPYC).", "RPBE single point of a molecule in the DFT code, with a search for lower electronic states (6 atoms): 7 s on 8 vCPUs (AMD EPYC).", "rev-vdW-DF2 single points on 7 structures in the DFT code, with a search for lower electronic states (144 atoms): 4,155 s on 16 vCPUs (Intel Xeon).", "optB88-vdW single points on 7 structures in the DFT code, with a search for lower electronic states (144 atoms): 3,582 s on 16 vCPUs (AMD EPYC).", "RPBE single points on 7 structures in the DFT code, with a search for lower electronic states (144 atoms): 3,512 s on 16 vCPUs (AMD EPYC).", "r²SCAN+rVV10 force constants by finite differences in the DFT code, 4 runs (144 atoms): 592 to 2,827 s each on 16 vCPUs (AMD EPYC, Intel Xeon)."]}